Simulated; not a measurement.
{"formula": "NpPuO6", "space_group": "P-1", "property": "refractive index and optical absorption", "method": {"name": "r²SCAN+rVV10 by independent particles, moved to HSE06's gap, without excitons, local fields, phonons or spin–orbit coupling", "program": "dft", "known_error": "We have no test on magnets, and in our tests on 54 other crystals with direct gaps over 1.2 eV, it missed the refractive index measured below the gap by 3% on average."}, "notes": ["Spin–orbit coupling, which is left out, splits a partly filled f shell, and may change the gap and this spectrum markedly.", "The onsets share the error of HSE06's gap. We have no test on such magnets, and in our tests on four magnetic dioxides of actinides HSE06 missed the measured gap by 0.3 eV on average.", "The remaining notes are on the crystal's structure and ground state.", "A partly filled 5f shell has several states in r²SCAN, and a calculation can end in one that is up to 0.1 eV per atom above the lowest, with another gap and another ranking of the magnetic orders.", "The ground state's moments on neptunium and plutonium are the spins alone, without the orbital moments that spin–orbit coupling brings. The real moments on neptunium and plutonium, and their order, may be quite different, or they may vanish.", "r²SCAN puts the filled 5f levels of neptunium and plutonium too high and the empty ones too low, so the real gap may be much wider than r²SCAN's, as it was by 1.5 to 2 eV in our tests of three dioxides.", "r²SCAN+rVV10 can choose the wrong magnetic order, or give one to a crystal that really has none."], "caution": "Some of these results are doubtful; see the notes after them.", "values": {"refractive_index_at_long_wavelengths": 2.39, "electronic_permittivity": 5.69, "refractive_index_at_589_nm": 2.57, "refractive_index_at_589_nm_by_polarisation": {"at 40° from c": 2.32, "at 22° from a": 2.63, "at 50° from c": 2.75}, "birefringence_at_long_wavelengths": 0.274, "birefringence_at_589_nm": 0.438, "abbe_number": null, "onset_of_direct_absorption_at_1_per_μm_eV": 2.54, "onset_above_band_gap_eV": 0.13, "onset_of_direct_absorption_at_10_per_μm_eV": 2.54, "direct_absorption_at_589_nm_per_μm": 0, "efficiency_of_an_ideal_solar_cell_0.5_μm_thick_by_direct_absorption_percent": 8.2}, "structure": {"cell": {"a": 3.712, "b": 4.881, "c": 6.2, "alpha": 83.32, "beta": 71.02, "gamma": 98.98}, "sites": [["Np", "1a", 0, 0, 0], ["Pu", "1g", 0, 0.5, 0.5], ["O", "2i", 0.0421, 0.7317, 0.8178], ["O", "2i", 0.3646, 0.7901, 0.1722], ["O", "2i", 0.305, 0.2545, 0.5159]], "relaxed_in": "r²SCAN+rVV10", "starting_structure": "a calculated one from the Alexandria database"}, "ground_state": {"method": "r²SCAN+rVV10", "program": "dft", "energy_above_hull_meV_per_atom": 49, "magnetic_order": "antiferromagnetic", "kind_of_order_is_decided_in_this_method": false}, "notes_on_the_results": {"notes": ["Every transition is moved up by 1.84 eV, which makes the least direct gap 2.54 eV, as in HSE06. The band gap in HSE06 is 2.40 eV, and without phonons nothing is absorbed between the two.", "The transition across r²SCAN+rVV10's least direct gap is weak: its Kane energy 2|p|²/m is 0.04 eV, as a mean over polarisations. No transition at that point up to 3.0 eV higher has a mean Kane energy of 1 eV. But absorption is strong just above that gap, so the transition across the least direct gap doesn't describe the edge.", "Some polarisation reaches 1 per μm at 2.54 eV, but from 2.78 to 2.96 eV none does, and only at 3.46 eV do they all. The first polarisation lies at 53° from c and the last at 25° from b, 80° apart. In between, the strongest absorption falls back to 0.01 per μm, at 2.82 eV.", "Up to 10 eV, the mean ε₂, smoothed by 0.1 eV, has a peak of 5.4 at 6.1 eV.", "The mean index rises by 0.8653 from 656 to 486 nm, for an Abbe number of 1.8, which doesn't count, since the crystal absorbs at or near those wavelengths.", "Sunlight (AM1.5G) offers 7.5 mA/cm² above the band gap of 2.40 eV, of which a film 500 nm thick on a mirror, with no reflection at its front, absorbs 4.3 by direct transitions. With only the radiative loss of a perfect absorber with that gap, a film's efficiency would be 8.2%. That is as uncertain as the absorption near the edge.", "The shift exceeds the gap that it corrects, so the strength of the absorption near the edge is uncertain. Where that absorption is strong, the index is uncertain too, even at long wavelengths. In a magnet one shift for all transitions is crude, and those within an ion's own shell, which colour many such crystals, are missing. With Np and Pu, spin–orbit coupling could lower the edge by anything from almost nothing to about 1.2 eV, and no value from this spectrum is corrected for that. If p, d or f levels of Np and Pu form a band edge, spin–orbit coupling mixes them, which can brighten a weak or forbidden transition, though not one that parity forbids, and can shrink the spread between polarisations. r²SCAN+rVV10 misplaces the f levels of Np and Pu, so the transitions from or to them are unreliable.", "A weaker band lies below the main absorption, and the onset at 1 per μm may be either's.", "The remaining notes are on the crystal's structure and ground state.", "The crystal's relaxation moved far from the starting structure.", "The crystal's strongest bonds, judged by their lengths, formed layers before its relaxation, and now form a three-dimensional network.", "The magnetic order is undecided, since the lowest states are too close to rank with confidence."]}, "run_times": {"this_property": ["HSE06 single point with band energies, 2 runs (16 atoms, 48 k-points, bands at 5 k-points, spin-polarised): 6.5 to 9.9 min each on 16 vCPUs (Intel Xeon).", "PBEsol+U single point, 2 runs (16 atoms, 16 k-points, spin-polarised): 27 s to 2.1 min each on 4 vCPUs.", "PBEsol+U search for the lowest filling of the orbitals (16 atoms, 16 k-points, spin-polarised, light settings): 3.3 min on 4 vCPUs (Intel Xeon).", "r²SCAN+rVV10 single point with independent-particle optics, 2 runs (16 atoms, 200 k-points, spin-polarised): 74 s (1 k-point for the optics, 69 empty bands) and 17 min (94 empty bands, k·p interpolation between the k-points) on 16 vCPUs.", "Together these used 9.7 vCPU-hours."]}}